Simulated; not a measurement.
{"formula": "Ba10Bi4O3", "space_group": "I4/mmm", "property": "plasma frequency and Fermi velocity", "method": {"name": "r²SCAN+rVV10", "program": "The DFT code and BoltzTraP2 26.3.1", "known_error": "In our tests on 28 metals, its plasma frequencies missed the measured ones by 13% in the median and were mostly too high, most of all in the magnets Fe and FeSn, at 1.7 and 2.6 times the measured."}, "notes": ["BoltzTraP2 interpolated the bands from 1872 irreducible k-points. The sums over the Fermi surface are at 300 K, without spin–orbit coupling. The plasma frequency is Drude's, unscreened. All electrons are taken to have one mean free path λ, which isn't calculated. Correlations that make electrons heavier are left out."], "values": {"plasma_frequency_eV": 2.02, "rms_fermi_velocity_1e5_m_per_s": 3.41, "resistivity_times_mean_free_path_1e-16_ohm_m2": 43.6, "lowest_plasma_frequency_eV": 0.86, "highest_plasma_frequency_eV": 2.39, "resistivity_times_mean_free_path_along_best_axis_1e-16_ohm_m2": 31.4, "resistivity_times_mean_free_path_along_worst_axis_1e-16_ohm_m2": 194}, "structure": {"cell": {"a": 5.371, "c": 39.875}, "sites": [["Ba", "4c", 0, 0.5, 0], ["Ba", "4e", 0, 0, 0.0681], ["Ba", "4e", 0, 0, 0.2129], ["Ba", "8g", 0, 0.5, 0.137], ["Bi", "4e", 0, 0, 0.3016], ["Bi", "4e", 0, 0, 0.4321], ["O", "2a", 0, 0, 0], ["O", "4e", 0, 0, 0.1371]], "relaxed_in": "r²SCAN+rVV10", "starting_structure": "a calculated one from the Alexandria database"}, "ground_state": {"method": "r²SCAN+rVV10", "program": "dft", "energy_above_hull_meV_per_atom": 20, "magnetic_order": "none"}, "notes_on_the_results": {"notes": ["The plasma frequency is 2.39 eV in the ab plane and 0.86 along c, with a root mean square of 2.02.", "The resistivity times λ is 31.4 × 10⁻¹⁶ Ω m² in the ab plane and 194 along c, with a harmonic mean of 43.6."]}, "run_times": {"this_property": ["r²SCAN+rVV10 single point with band energies, 12 runs (17 atoms, 81 k-points): from 14 s (bands at 22 k-points) to 2.5 min (bands at 320 k-points) on 16 vCPUs, summing to 13 min.", "BoltzTraP2, band interpolation and Boltzmann transport, 6 runs (17 atoms, 11 bands): from 3 s (22 irreducible k-points) to 27 s (1,872 irreducible k-points) on 4 vCPUs (AMD EPYC), summing to 46 s.", "Together these used 3.6 vCPU-hours."]}}